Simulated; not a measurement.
{"material": "amorphous Zr₆₃Ta₃₇", "nominal_atomic_percent": {"Ta": 37.0, "Zr": 63.0}, "how_its_cells_were_made": "The learned potential PET-MAD-S 1.6 cooled 6 melts of about 100 atoms (starting temperature 2300 to 2500 K) at 18 to 19 K/ps, with its pressure corrected to DFT's, to 45% of their starting temperature, and then to 300 K in a few ps. VASP, in r²SCAN at one k-point, without spin, then relaxed each glass's atoms and volume at 0 K. So fast a quench leaves more disorder than a real glass has, and the composition may really crystallise or unmix.", "cell": "Number 5 of 6. One cell's values scatter about the glass's.", "atoms_in_the_cell": {"Ta": 36, "Zr": 62}, "structure": {"method": "A learned potential's quench, relaxed in r²SCAN by VASP.", "cubic_cell_side_angstrom": 12.82, "positions_angstrom": {"Ta": [[3.48, 2.39, 6.26], [4.09, 6.84, 2.18], [8.22, 9.12, 5.47], [6.57, 5.41, 9.19], [4.54, 10.17, 4.53], [6.74, 7.14, 1.1], [0.9, 8.57, 0.5], [2.76, 11.01, 9.91], [4.59, 8.97, 9.43], [12.38, 7.38, 8.75], [5.91, 9.86, 6.75], [8.82, 4.0, 7.65], [12.18, 6.44, 11.5], [8.55, 3.24, 10.22], [7.53, 1.67, 2.84], [1.48, 8.44, 10.7], [3.87, 6.38, 10.26], [3.27, 10.93, 7.11], [5.61, 10.37, 11.49], [9.4, 7.17, 12.74], [9.64, 1.36, 8.33], [1.3, 0.35, 6.71], [8.0, 6.71, 6.98], [1.3, 5.56, 9.76], [7.59, 5.03, 12.06], [5.52, 11.61, 8.82], [12.37, 0.77, 8.87], [4.89, 5.33, 12.62], [12.7, 8.54, 3.15], [8.8, 5.38, 1.86], [1.55, 6.26, 2.82], [6.49, 7.55, 11.18], [3.86, 8.21, 12.41], [3.32, 4.09, 1.8], [10.67, 1.31, 11.01], [2.04, 6.05, 12.7]], "Zr": [[4.63, 12.28, 2.31], [6.23, 4.51, 2.53], [9.83, 12.12, 0.01], [10.27, 9.07, 7.47], [7.2, 11.52, 4.0], [12.01, 1.11, 0.83], [9.85, 12.82, 3.09], [11.51, 2.63, 6.26], [6.98, 12.24, 0.78], [3.52, 0.91, 8.64], [8.38, 9.74, 11.98], [5.14, 7.11, 7.1], [6.39, 7.34, 4.12], [11.69, 6.39, 1.49], [2.66, 12.72, 4.24], [1.57, 3.09, 4.24], [12.08, 5.23, 4.21], [11.06, 9.51, 0.91], [3.91, 5.11, 4.69], [11.37, 3.94, 9.22], [2.66, 9.6, 2.61], [10.11, 11.5, 9.52], [11.1, 12.33, 6.52], [0.91, 10.64, 5.2], [5.34, 0.01, 6.02], [5.38, 2.27, 0.63], [6.62, 1.79, 8.17], [10.46, 4.23, 12.37], [4.57, 0.26, 11.43], [12.7, 7.98, 5.88], [2.83, 11.0, 0.01], [10.7, 10.28, 4.36], [8.14, 11.72, 7.13], [10.36, 2.99, 2.92], [8.69, 4.6, 4.81], [0.27, 11.36, 2.11], [0.48, 3.85, 1.47], [0.23, 10.51, 8.41], [6.13, 4.06, 6.13], [1.25, 2.95, 8.29], [5.56, 9.63, 1.59], [3.0, 3.43, 11.52], [7.7, 0.17, 10.69], [8.52, 9.28, 2.28], [4.83, 2.16, 3.78], [12.67, 11.33, 11.6], [0.25, 3.21, 11.38], [10.88, 5.77, 6.86], [7.58, 9.07, 9.0], [5.65, 3.08, 10.53], [1.56, 0.63, 11.09], [3.83, 4.47, 8.16], [12.57, 0.84, 3.92], [11.09, 8.98, 10.69], [2.26, 1.29, 1.38], [2.83, 7.82, 4.95], [1.26, 5.41, 6.61], [9.88, 7.3, 4.06], [8.53, 2.25, 0.29], [9.4, 6.37, 9.78], [2.32, 8.05, 7.96], [8.39, 1.56, 5.55]]}}, "density": {"method": "The volume that VASP's r²SCAN gave after the learned potential's quench.", "known_error": "Against 31 measured amorphous metals it was 3% high on average, and its root-mean-square error in a change was 9%.", "g_per_cm3": 9.59}, "resistivity": {"method": "Calculated by the Kubo–Greenwood formula, in r²SCAN without spin, by our plane-wave PAW DFT code, at 500 eV on a shifted 3×3×3 mesh. The formula's delta function is broadened to a half-width of 0.1 eV at 1/e of its height. The conductivity is averaged over the axes. The structure is VASP's relaxed one, with no thermal motion, so the temperature enters only by the Fermi function. Spin–orbit coupling, localisation beyond the cell, and a real sample's impurities, voids and surfaces are left out.", "known_error": "It narrowly missed our bar on 93 measured amorphous metals with under 40% of Mn, Fe and Co. It was about 10% low on average, and the root-mean-square error of the logarithm was 26% (32% among films), against 53% for one constant. By a split made afterwards, the 71 that are based on transition metals give 21% against 28%, with 83% of clearly different pairs in the right order, where our bar is 85%. All ten that measure over 300 µΩ cm came out at 0.4 to 0.7 of that. Only one of the 93 held nitrogen, and none was a boride or phosphide of an early transition metal.", "at_300_k_microohm_cm": 141.0, "at_other_broadenings_microohm_cm": {"0.05 eV": 152.0, "0.2 eV": 133.0, "0.4 eV": 127.0}, "notes_on_the_results": {"cautions": ["Among the checked alloys that were calculated at 100 to 200 µΩ cm, one constant did as well as this method (22%), so a small difference from another such alloy may not be real."]}}, "density_of_states": {"method": "Our sums over the same levels, in r²SCAN without spin, by our plane-wave PAW DFT code, each broadened by exp(−x²/s²) with s = 0.15 eV, and counting both spins.", "known_error": "It wasn't checked against measurements. A measured Sommerfeld coefficient is larger than the bare one, by the electrons' coupling to vibrations and spins.", "at_the_fermi_level_per_ev_and_atom": 1.1}, "run_times": ["r²SCAN ground state and Kubo–Greenwood sums in our DFT code (98 atoms): 512 s on 16 vCPUs (AMD EPYC)."]}